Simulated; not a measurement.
{"formula": "K3Cr2Cl7", "space_group": "I4/mmm", "property": "magnetic ground state among collinear orders", "method": {"name": "r²SCAN+U+rVV10 (U = 1 eV on Cr)", "program": "dft", "known_error": "On oxides and halides with a U in our tests, it told rightly whether a magnet has a net moment or is an antiferromagnet in 158 of 184, missed measured ordered moments by 0.3 μB on average, and gave an order to 10 of 11 that really have none. Its competing phases and elements may have used any of our builds. Put on one zero, their energies agreed within 0.13 meV per atom in nine of ten, but about one magnetic run in fifty ended in another state."}, "notes": ["The moments are spins alone, and a site's is that within a sphere whose radius is about 0.4 of its atom's shortest bond.", "The polarisation is averaged over about 0.1 eV."], "caution": "Some of these results are doubtful; see the notes after them.", "values": {"magnetic_order": "ferromagnetic", "kind_of_order_is_decided_in_this_method": false, "net_moment_μB_per_formula_unit": 8.0, "magnetisation_T": 0.31, "site_moments_μB": {"Cr": 3.53}, "spin_polarisation_at_fermi_level_percent": 100, "whole_band_gap_of_the_insulating_spin_eV": 5.39, "list_of_orders": [{"order": "parallel spins", "energy_meV_per_magnetic_atom": 0}, {"order": "spins opposed in none of the Cr–Cr pairs at 4.90 Å, none at 4.97 Å and all at 8.38 Å", "energy_meV_per_magnetic_atom": 0.1}, {"order": "spins opposed in none of the Cr–Cr pairs at 4.90 Å, all at 4.97 Å and none at 8.38 Å", "energy_meV_per_magnetic_atom": 29}, {"order": "spins opposed in none of the Cr–Cr pairs at 4.90 Å, all at 4.97 Å and all at 8.38 Å", "energy_meV_per_magnetic_atom": 29}, {"order": "spins opposed in all of the Cr–Cr pairs at 4.90 Å, all at 4.97 Å and half at 8.38 Å", "energy_meV_per_magnetic_atom": 199}]}, "structure": {"cell": {"a": 4.909, "c": 25.121}, "sites": [["K", "2a", 0, 0, 0], ["K", "4e", 0, 0, 0.1814], ["Cr", "4e", 0, 0, 0.4014], ["Cl", "2b", 0, 0, 0.5], ["Cl", "4e", 0, 0, 0.3033], ["Cl", "8g", 0, 0.5, 0.0958]], "relaxed_in": "r²SCAN+U+rVV10 (U = 1 eV on Cr)", "starting_structure": "a calculated one from the Alexandria database"}, "ground_state": {"method": "r²SCAN+U+rVV10", "program": "dft", "energy_above_hull_meV_per_atom": 26}, "notes_on_the_results": {"notes": ["By their coarse meshes of k-points, the list's energies can be several meV off.", "The magnetic order is undecided, since the lowest states are too close to rank with confidence. One of them has opposed spins and no net moment, and the values are for another. The pairs that Cl bridges at over 140° are Cr–Cl–Cr at 4.91 Å (177°) and 4.96 Å (180°).", "This is the lowest state found from nine collinear starts. The list's distances and energies, per Cr, are from rougher runs with fewer k-points, on the structure relaxed from parallel spins. With the two compared states relaxed and with the full k-points, the best other state lies 0.1 meV per Cr higher. The list leaves out further states, from +61 up.", "The Cr ions lie on a symmetry axis and, by a rough count from the net moment, may have their d level partly filled, and no run started from a Jahn–Teller distortion that alternates from ion to ion. So r²SCAN+U+rVV10 could have missed a gap that needs such a distortion, or an order of the orbitals or charges.", "The electrons with a U may settle in several states, and this is the lowest that a search found in this cell.", "It is a half-metal, with its gap in the minority spin.", "The crystal comes out as a metal with its U, which suits insulators: a U favours moments, and an order of charges or orbitals that would open a gap can be missed."]}}